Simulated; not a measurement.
{"formula": "Cu2GaAlO4", "space_group": "P-3m1", "property": "point defect", "of": {"defect": "Mg on Ga's site"}, "method": {"name": "r²SCAN supercell at one k-point, searched from several starting structures in PBEsol, relaxed in VASP, given its energies by single points in our DFT code, corrected for its size, and set against HSE06's band edges", "program": "VASP 6.6.1 for the supercells' structures, with our DFT code for their energies, our DFT code for the band edges and the permittivity, and pydefect 0.10.1 for the correction", "known_error": "Twenty-four acceptors' levels were 0.26 eV from measured ones on average, and mostly too deep; formation energies were 0.5 eV off for Schottky and Frenkel pairs, nearly all in halides, and a like calculation of neutral oxygen vacancies was 0.8 eV off. All those tests but the oxygen vacancies' had VASP's energies for the supercells, and not our DFT code's. The cells weren't relaxed again in our DFT code, which would usually change the energies only slightly."}, "notes": ["Charges from +1 to −1 were calculated, in a supercell of 96 atoms whose images lie 10.1 Å apart. There, at one mean-value k-point, away from Γ, VASP relaxed eight defect structures with PBEsol, and then, with r²SCAN, the best at each charge that the defect held. A relaxation stops, often at its first step in the second functional, once it is predicted to gain under 4 meV more in the first or 8 meV in the second, and that gain is counted. One that runs out of steps may have up to 50 meV left. The size correction (after Kumagai and Oba) uses a static permittivity of 6.8 to 10.7 by axis.", "The remaining notes are on the crystal's structure and ground state.", "r²SCAN binds monovalent Cu in oxides too weakly against divalent Cu and the metal, by about 0.1 eV for each Cu atom in our test against measurement. So it makes Cu₂O unstable against CuO and Cu, though the real one is stable.", "r²SCAN puts Cu's and Ag's filled d levels too high, so such a compound's gap is typically 0.8 to 1.5 eV too narrow, and can close."], "caution": "Some of these results are doubtful; see the notes after them.", "values": {"host_band_gap_eV": 2.89, "stable_charges": [0, -1], "further_charges_may_be_stable": true, "transition_levels": [{"charges": "0/-1", "above_valence_band_eV": null, "below_conduction_band_eV": null}], "formation_energy_with_fermi_level_at_valence_band_top_eV": {"0": null, "-1": 1.41}, "formation_energy_with_fermi_level_in_mid_gap_eV": -0.04, "growth_for_these_energies": {"favours_the_defect": "most", "chemical_potentials_from_elements_at_0_K_eV": {"Mg": -4.69, "Ga": -2.95}, "in_equilibrium_with": ["the phases into which the crystal would decompose, in its place", "elemental Cu", "solid CuAlO₂ from the Materials Project", "solid CuGaO₂ from the Materials Project", "solid CuO from the Materials Project", "solid MgGaAlO₄ from OQMD"]}}, "structure": {"cell": {"a": 2.905, "c": 11.375}, "sites": [["Cu", "2d", "1/3", "2/3", 0.2534], ["Ga", "1a", 0, 0, 0], ["Al", "1b", 0, 0, 0.5], ["O", "2d", "1/3", "2/3", 0.0905], ["O", "2d", "1/3", "2/3", 0.4167]], "relaxed_in": "r²SCAN", "starting_structure": "a calculated one from the Open Quantum Materials Database"}, "ground_state": {"method": "r²SCAN", "program": "our DFT code", "energy_above_hull_meV_per_atom": 10, "magnetic_order": "none"}, "notes_on_the_results": {"notes": ["Aligned by the mean electrostatic potential, HSE06's valence-band top lies 0.84 eV below r²SCAN's, and its conduction-band bottom 0.31 eV above r²SCAN's, whose gap is 1.74 eV with the supercell's settings. Unless it is said below, a deep level stays put while those edges move, so its depth changes by that edge's shift.", "The formation energies and levels are from single points in our DFT code with r²SCAN, at the same k-point, on the structures that VASP relaxed: the perfect cell's and the defect's at a charge of −1. The elements' energies are our DFT code's too, as the chemical potentials are. The structures, the spins, the orbitals that decide which states count, the trapped hole's binding and the band masses are VASP's. So are r²SCAN's own gap and band edges above.", "The level (0/−1) isn't settled: at a charge of 0, the search for a trapped hole found only one that has at most a quarter of its orbital on any one atom, and whose depth this method can't give. Such a carrier can still be a small polaron that one atom shares with its neighbours. By r²SCAN or r²SCAN+rVV10, with the self-interaction taken out, most that we examined had over two thirds of their orbital on seven atoms. It isn't known whether the defect can turn positive.", "At a charge of −1, it has 6 O at 2.03 Å, where Ga had 6 O at 1.97 Å.", "These energies put the crystal 10 meV per atom above its competing phases of other formulas, which is within the functional's error, so it is taken as level with them, which narrows the chemical potentials' range or fixes them.", "These further numbers aren't settled. At a charge of 0 the search for a trapped hole found one that is bound by 0.45 eV, but only 21% of it lies on its leading atom. The distortion that traps the hole costs 0.25 eV, so that its light would peak at 2.19 eV.", "These numbers aren't settled, and are only for information. With the Fermi level at the valence-band top, the formation energy came out at 1.16 eV or less at a charge of 0. A bound isn't a run's energy, but that of the next charge with a weakly bound carrier added.", "O₂ is taken as no richer than at 1000 K and 1 bar, and all else is at 0 K. With the Fermi level less than 1.48 eV below the conduction-band bottom its energy is below zero, so it would form until it had pushed the Fermi level back.", "Only the nearest neighbours are listed, so longer bonds may be left out. HSE06 often makes so wide a gap too narrow, by a few tenths of an eV or, in the widest, by over 2 eV, so levels may lie further from one edge or both than is given, and one just inside the true gap may be missed. The edges' error also passes into the formation energies of charged states, and of those with a shallow or localised carrier."]}, "run_times": {"this_property": ["Our DFT code, r²SCAN single point (8 atoms, 128 k-points): 5 s on 4 vCPUs (AMD EPYC).", "Our DFT code, HSE06 single point with band energies (8 atoms, 128 k-points, bands at 3 k-points): 24 s on 16 vCPUs (AMD EPYC).", "Our DFT code, r²SCAN single point with band energies (8 atoms, 300 k-points, bands at 4 k-points): 7 s on 4 vCPUs (AMD EPYC).", "Our DFT code, r²SCAN DFPT Γ-point phonons, permittivity and Born charges with their ground state (8 atoms, 225 k-points, further k-points of its own for the field's response): 20 s on 16 vCPUs (AMD EPYC).", "pydefect, finite-size charge corrections, 10 runs: 2 to 3 s each on 4 vCPUs (AMD EPYC), summing to 27 s.", "Our DFT code, r²SCAN single point, 2 runs (96 atoms, 1 k-point): 37 s (charged cell) and 52 s on 4 vCPUs (Intel Xeon).", "Its runs, timed or not, include those on the perfect crystal, and any on an element, but not those behind its hull of competing phases."]}}